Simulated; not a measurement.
{"formula": "Ta3S2", "space_group": "Aem2", "property": "vacancy", "of": {"defect": "S vacancy", "site": ["S", "8d", 0.1717, 0.0412, 0.8774], "charge": 0}, "method": {"name": "r²SCAN supercell, relaxed in a fixed cell", "program": "dft", "known_error": "In 25 pure metals the vacancy's energy was 0.3 eV from the measured one on average and up to 1.1 eV off; no alloy or metallic compound was checked, and of magnetic compounds only two oxides, whose O vacancies were 0.3 and 0.9 eV too high."}, "notes": ["It is in a supercell of 60 atoms that repeats every 9.4 Å.", "In the compound the chemical potential of S is at most its element's, and wherever it is lower, the vacancy costs less by as much.", "An element's sites are numbered in the order in which the structure lists them.", "The values leave out spin–orbit coupling."], "caution": "The crystal's structure or ground state is in some doubt; see the notes after the results.", "structure": {"cell": {"a": 7.498, "b": 17.325, "c": 5.645}, "sites": [["Ta", "4c", 0.0055, 0.25, 0], ["Ta", "4c", 0.3423, 0.25, 0.2668], ["Ta", "8d", 0.1045, 0.1082, 0.2519], ["Ta", "8d", 0.2802, 0.1669, 0.7446], ["S", "8d", 0.1717, 0.0412, 0.8774], ["S", "8d", 0.4154, 0.1172, 0.375]], "relaxed_in": "r²SCAN", "starting_structure": "a measured one from the Crystallography Open Database"}, "values": {"formation_energy_with_its_atom_put_in_its_element_eV": 3.41, "the_same_with_no_atom_moved_eV": 3.65, "element_as": "orthorhombic S₈ (space group Fddd)", "change_of_net_moment_muB": 0.0}, "ground_state": {"method": "r²SCAN", "program": "dft", "energy_above_hull_meV_per_atom": 0, "magnetic_order": "none"}, "notes_on_the_results": {"notes": ["Of the sites that DFT relaxed, the cheapest is S1.", "Relaxing moves the nearest atoms: 4 Ta by between 0.04 Å inwards and 0.07 Å outwards.", "A learned potential (PET-OMat) gave DFT its first guesses, and found no other low minimum by pushing the atoms around this vacancy. Also relaxed: S2, 0.16 eV higher (its largest move is Ta's 0.10 Å).", "The remaining notes are on the crystal's structure and ground state.", "The ground state's bands, in r²SCAN, touch or overlap only slightly, and that functional can close a real gap."]}, "run_times": {"this_property": ["The learned potential PET-OMat, relaxations of a supercell with a vacancy (59 atoms, 2 defect positions): 49 s on 16 vCPUs (AMD EPYC).", "r²SCAN relaxation in a fixed cell, 4 runs (18 k-points): from 5.4 min (59 atoms, 5 steps) to 17 min (59 atoms, 15 steps) on 16 vCPUs, summing to 38 min.", "r²SCAN single point, 10 runs: from 48 s (59 atoms, 18 k-points) to 12 min (59 atoms, 144 k-points) on 16 vCPUs (AMD EPYC), summing to 38 min.", "r²SCAN single point (20 atoms, 54 k-points): 60 s on 4 vCPUs (Intel Xeon).", "Together these used 20 vCPU-hours.", "Its runs, timed or not, include those on the perfect crystal, but not any shared ones behind its element's energy."]}}